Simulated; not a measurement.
{"formula": "LiSr3NbO6", "space_group": "R-3c", "property": "Seebeck coefficient against doping and temperature", "of": {"carriers": "electrons"}, "method": {"name": "Boltzmann equation at a constant relaxation time, on HSE06's bands with spin–orbit coupling, as our own script fitted them to its levels and r²SCAN's", "program": "The DFT code and BoltzTraP2 26.3.1", "known_error": "In our only tests with gaps over 1 eV in r²SCAN, on three oxides and TiCoSb, whose gaps reach 2.2 eV, it fell short of all 14 measured coefficients, typically by a third."}, "notes": ["BoltzTraP2 interpolated the bands from 111 k-points that symmetry leaves distinct, and misses further points near the edges by about 1 meV.", "Each mass is that of one parabolic band with as many electrons and the same conductivity or Seebeck coefficient.", "The values without an axis are for grains of all orientations side by side.", "While one sign of carrier conducts, the coefficient depends on how the relaxation time changes with energy, and not on its length. The second set of values has scattering in proportion to the density of states, which in doped crystals missed measurements by more, nearly always falling short, and sometimes had the wrong sign.", "The highest power factor is sought among the dopings of 10¹⁷ to 10²¹ per cm³ that give the coefficient the carriers' own sign, and leave the Fermi level within 0.5 eV of the gap.", "Doping only moves the Fermi level in the static crystal's bands, which is crude at 10²¹ per cm³. Phonon drag and polarons are left out, and whether the crystal can be so doped or so heated isn't calculated.", "The remaining notes are on the crystal's structure and ground state.", "In a wide-gap oxide of Ti, V, Nb, Ta, Mo or W, the gap in r²SCAN is typically 0 to 15% below the measured edge of absorption, by our tests."], "structure": {"cell": {"a": 9.802, "c": 11.17}, "sites": [["Li", "6a", 0, 0, 0.25], ["Sr", "18e", 0.3534, 0, 0.25], ["Nb", "6b", 0, 0, 0], ["O", "36f", 0.0243, 0.1763, 0.3955]], "relaxed_in": "r²SCAN", "starting_structure": "a calculated one from the Materials Project"}, "values": {"net_doping_per_cm3": [1e+18, 1e+19, 1e+20, 1e+21], "seebeck_coefficient_microvolt_per_K": {"300 K": [-663, -466, -274, -109], "600 K": [-744, -545, -348, -154], "900 K": [-774, -575, -377, -178]}, "seebeck_coefficient_with_scattering_by_density_of_states_microvolt_per_K": {"300 K": [-556, -361, -184, -73], "600 K": [-688, -491, -297, -130], "900 K": [-744, -546, -349, -162]}, "seebeck_coefficient_by_axis_microvolt_per_K": {"a": {"300 K": [-650, -453, -261, -96], "600 K": [-735, -536, -339, -150], "900 K": [-771, -573, -375, -179]}, "c": {"300 K": [-675, -477, -285, -118], "600 K": [-751, -552, -354, -158], "900 K": [-776, -577, -379, -177]}}, "conductivity_over_relaxation_time_1e18_per_ohm_m_s": {"300 K": [0.019, 0.19, 1.9, 16], "600 K": [0.015, 0.15, 1.5, 13], "900 K": [0.012, 0.12, 1.2, 11]}, "conductivity_over_relaxation_time_by_axis_1e18_per_ohm_m_s": {"a": {"300 K": [0.014, 0.14, 1.3, 10], "600 K": [0.0098, 0.098, 0.97, 8.3], "900 K": [0.0079, 0.079, 0.78, 7.0]}, "c": {"300 K": [0.03, 0.3, 2.9, 27], "600 K": [0.026, 0.26, 2.6, 24], "900 K": [0.022, 0.22, 2.1, 20]}}, "fermi_level_above_the_conduction_band_bottom_eV": {"300 K": [-0.12, -0.06, 0.0, 0.09], "600 K": [-0.32, -0.2, -0.08, 0.06], "900 K": [-0.53, -0.35, -0.17, 0.02]}, "conductivity_mass_in_electron_masses": {"300 K": [1.5, 1.5, 1.5, 1.8], "600 K": [1.9, 1.9, 1.9, 2.1], "900 K": [2.3, 2.3, 2.3, 2.5]}, "seebeck_mass_in_electron_masses": {"300 K": [3.7, 3.7, 3.8, 4.0], "600 K": [3.5, 3.5, 3.5, 3.2], "900 K": [2.9, 2.9, 2.9, 2.6]}, "highest_power_factor_over_relaxation_time_1e10_W_per_m_K2_s": {"300 K": 20, "600 K": 33, "900 K": 36}, "doping_at_that_power_factor_per_cm3": {"300 K": 6e+20, "600 K": 7e+20, "900 K": 9e+20}, "seebeck_coefficient_at_that_power_factor_microvolt_per_K": {"300 K": -146, "600 K": -180, "900 K": -191}, "gap_of_these_bands_eV": 4.87}, "ground_state": {"method": "r²SCAN", "program": "dft", "energy_above_hull_meV_per_atom": 0, "magnetic_order": "none"}, "notes_on_the_results": {"notes": ["The bands are r²SCAN's, corrected by a fit to HSE06's own levels at 36 k-points. Near the edges the fit misses a point that is left out of it by about 1 meV, on average.", "The bands have a gap of 4.87 eV, against a gap of 3.84 eV in r²SCAN with spin–orbit coupling.", "Within 0.3 eV of their bottom, the conduction bands have minima at Γ (one valley), at the zone-boundary point k = (0.5, 0.5, 0) (3 valleys, 0.02 eV higher) and at Γ (one valley, 0.07 eV higher). Here k is in the reciprocal axes of the conventional cell. Valleys with a barrier of under 15 meV between them count as one."]}, "run_times": {"this_property": ["r²SCAN+SOC single point with band energies, 6 runs (22 atoms, 32 k-points): from 8 s (bands at 3 k-points) to 38 s (bands at 56 k-points) on 16 vCPUs (AMD EPYC), summing to 2.1 min.", "Gaussian-process model of a hybrid's correction to the bands, 3 runs: 1 to 2 s each on 4 vCPUs (Intel Xeon), summing to 5 s.", "HSE06+SOC single point with band energies, 5 runs (22 atoms, 3×3×3 k-mesh, bands at 6 k-points, light settings): 81 to 96 s each on 32 vCPUs (AMD EPYC), summing to 7.1 min.", "BoltzTraP2, band interpolation and Boltzmann transport (22 atoms, 21 bands, 111 irreducible k-points): 5 s on 4 vCPUs (Intel Xeon).", "BoltzTraP2, band interpolation and search for valleys (22 atoms, 21 bands, 111 irreducible k-points): 3 s on 4 vCPUs (Intel Xeon).", "Together these used 4.4 vCPU-hours."]}}